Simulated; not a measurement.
{"title": "C₃H₈(g) → CH(CH₃)₂* + H*, at an adatom and the nearest rest atom (bare Ga and bare Ga) on GaN(0001)-2×2 with Ga adatoms", "sort": "dissociative adsorption", "process": "epitaxy on GaN from the vapour, or its doping, pretreatment or contamination", "equation": "C₃H₈(g) → CH(CH₃)₂* + H*", "surface": "GaN(0001)-2×2 with Ga adatoms: the face that ends in Ga, with one adatom over a second-layer atom (the T4 site) and one rest atom in each 2×2 unit. It is clean. The site is an adatom and the nearest rest atom (Ga and Ga), which are bare. In the equation, * marks a group on the surface.", "molecules": ["propane"], "series": [{"series": "dissociative adsorption, as the reaction changes (crystal: GaN; face: (0001)-2×2 with metal adatoms; cover of the other sites: none; at an adatom and the nearest rest atom (bare Ga and bare Ga))", "what_changes": "the reaction", "here": "C₃H₈(g) → CH(CH₃)₂* + H*"}, {"series": "dissociative adsorption, as the crystal changes (reaction: C₃H₈(g) → CH(CH₃)₂* + H*; face: (0001)-2×2 with metal adatoms; cover of the other sites: none; site: an adatom and the nearest rest atom)", "what_changes": "the crystal", "here": "GaN, at an adatom and the nearest rest atom (bare Ga and bare Ga)"}, {"series": "dissociative adsorption, as the face changes (reaction: C₃H₈(g) → CH(CH₃)₂* + H*; crystal: GaN; cover of the other sites: none)", "what_changes": "the face", "here": "(0001)-2×2 with metal adatoms, at an adatom and the nearest rest atom (bare Ga and bare Ga)"}], "method": {"slab": "The slab has 8 atomic layers, and was built at the bulk's r²SCAN+rVV10 lattice constants. Its lowest two layers are held, as is the underside's ending of H on three dangling bonds in four and BF₃ on the fourth. The top's reconstruction and cover were chosen, and weren't tested against others. For this record DFT relaxed all but the 45 held atoms of the slab's 120 (Ga₅₁B₃N₄₈H₉F₉), in a periodic cell of 11.01 by 11.01 Å at 120° (1.05 nm²) that is 30 Å high.", "dft": "Plane-wave PAW DFT in our DFT code, with a cutoff of 570 eV (around which the plane waves fade out), a 2×2 mesh of k-points shifted from Γ by 0.5 and 0.5 of a step, Gaussian smearing of 0.02 eV and a dipole correction. Each gas is one molecule in a box, at the same cutoff. Structures were converged on r²SCAN+rVV10's own forces, to 0.03 eV/Å unless a doubt says otherwise, by our optimiser, in which a learned potential only chooses the next point. Each energy is then a single point with a search for lower electronic states, magnetic ones included. The values in HSE06-D3(BJ), rev-vdW-DF2 and RPBE are such single points on r²SCAN+rVV10's structures, and not those methods' own minima or saddles. RPBE has no dispersion term, so can put a state that dispersion binds, as it does a large adsorbed molecule, far too high.", "search": "Paths were searched with the potential PET-MAD (PET-MAD-S 1.6, learned from r²SCAN without spin), with D3(BJ) added. From 2 choices of reacting atoms it relaxed 105 poses with the bonds half made, tried to climb from 11 of them to saddles, and drove the bonds from 10 other starts, and found 19 paths, repeats included. The choices were of these sorts: CH(CH₃)₂ goes to the Ga adatom and H to the Ga rest atom; CH(CH₃)₂ goes to the Ga rest atom and H to the Ga adatom. 5 of the lowest paths were then tried in DFT. The record gives one that runs downhill from the gas if there is one, and otherwise the lowest, preferring those without side reactions. Each saddle has a negative curvature in DFT, and was followed down on both sides. A lower path, or another reaction altogether, may exist. Any barrier between the gas and the path's start wasn't searched for in DFT.", "zero_point_terms": "They are harmonic, from the vibrations of 19 atoms at and around the reacting bonds, with all the others held. Each is for r²SCAN+rVV10's own states, and needn't suit a method whose value is between others.", "warnings": "The optimiser's points go through the program's interface for dynamics, which can warn of a trajectory's energy whenever the search jumps to an unrelated structure. A real change of electronic state at a given structure shows against its single point, and is then listed as a doubt."}, "known_errors": ["This sort of step missed our check against measurements. Against 3 measured activation energies of hydrides' and HCl's sticking on Si(001) and Ge(001), with zero-point terms added and the lowest of our mechanisms for each, r²SCAN+rVV10 was off by 0.33 eV on average (98% of their mean size), and too low in each. On the same structures the error was 0.26 eV (77%) in HSE06-D3(BJ), 0.21 eV (62%) in rev-vdW-DF2, 0.19 eV (57%) in RPBE. An apparent activation energy of sticking is only a rough measure of the saddle's energy from the gas.", "In 94 random steps of this kind, a second search with two to four times the tries found a path more than 0.1 eV lower, or one with no barrier, in 6, where barriers averaged 1.0 eV. Six slower ones hadn't ended, and neither search can find a mechanism that wasn't among its routes.", "On our structures, mostly of non-metals, VASP's single points repeated 133 of r²SCAN+rVV10's barriers to 0.008 eV on average (1% of their mean size), and 159 reaction energies to 0.012 eV (1%). A finer k-mesh moved such values by under 0.01 eV on average (under 1%), and by 0.17 eV at most.", "Energies are electronic ones, extrapolated to no smearing, with no zero-point, thermal or entropy terms and no spin–orbit coupling. They hold for this slab and coverage, and the slab's size wasn't varied for this case."], "doubts": ["Some of these results are doubtful; see the notes after them."], "reacting_bonds": {"site_and_mechanism": "CH(CH₃)₂ goes to the Ga rest atom and H to the Ga adatom", "bonds_to_form": ["C121–Ga3", "H130–Ga119"], "bonds_to_break": ["C121–H130"]}, "outcome": "One saddle was found on the path.", "values": [{"quantity": "barrier", "definition": "The energy of the saddle less that of the path's start.", "eV": {"r²SCAN+rVV10": 1.45, "HSE06-D3(BJ)": 1.51, "rev-vdW-DF2": 1.5, "RPBE": 1.9}, "agreement": "The slab's 3 methods with dispersion span 0.06 eV, or 4% of r²SCAN+rVV10's value.", "zero_point_term_to_add_eV": {"r²SCAN+rVV10": -0.19}}, {"quantity": "saddle's energy from the gas", "definition": "The energy of the saddle less that of the reactants apart. It's negative where the saddle lies below the gas's level.", "eV": {"r²SCAN+rVV10": 1.1, "HSE06-D3(BJ)": 1.07, "rev-vdW-DF2": 1.21, "RPBE": 2.22}, "agreement": "The slab's 3 methods with dispersion agree on the sign, and span 0.14 eV, or 13% of r²SCAN+rVV10's value. RPBE, without dispersion, has the same sign as r²SCAN+rVV10.", "zero_point_term_to_add_eV": {"r²SCAN+rVV10": -0.19}}, {"quantity": "reverse barrier", "definition": "The energy of the saddle less that of the path's end.", "eV": {"r²SCAN+rVV10": 1.49, "HSE06-D3(BJ)": 1.54, "rev-vdW-DF2": 1.42, "RPBE": 1.43}, "agreement": "The slab's 3 methods with dispersion span 0.12 eV, or 8% of r²SCAN+rVV10's value.", "zero_point_term_to_add_eV": {"r²SCAN+rVV10": -0.1}}, {"quantity": "largest rise", "definition": "Each method's own largest rise from one state to a later one, between the reactants and the products, among the states that it calculated. In r²SCAN+rVV10 it's from the path's start to the saddle.", "eV": {"r²SCAN+rVV10": 1.45, "HSE06-D3(BJ)": 1.51, "rev-vdW-DF2": 1.5, "RPBE": 2.22}, "agreement": "The slab's 3 methods with dispersion span 0.06 eV, or 4% of r²SCAN+rVV10's value.", "zero_point_term_to_add_eV": {"r²SCAN+rVV10": -0.19}}, {"quantity": "adsorption energy", "definition": "The energy of the path's start less that of the reactants apart. It's negative where the gas binds, before it reacts. Only places near the reacting sites were searched.", "eV": {"r²SCAN+rVV10": -0.36, "HSE06-D3(BJ)": -0.44, "rev-vdW-DF2": -0.29, "RPBE": 0.31}, "agreement": "The slab's 3 methods with dispersion agree on the sign, and span 0.15 eV, or 42% of r²SCAN+rVV10's value. RPBE, without dispersion, has the opposite sign to r²SCAN+rVV10.", "zero_point_term_to_add_eV": {"r²SCAN+rVV10": 0.01}}, {"quantity": "reaction energy", "definition": "The energy of the path's end less that of the reactants apart. It's negative where the step releases energy. The product is the minimum in which this path ends, and may not be the lowest.", "eV": {"r²SCAN+rVV10": -0.4, "HSE06-D3(BJ)": -0.47, "rev-vdW-DF2": -0.21, "RPBE": 0.79}, "agreement": "The slab's 3 methods with dispersion agree on the sign, and span 0.26 eV, or 65% of r²SCAN+rVV10's value. RPBE, without dispersion, has the opposite sign to r²SCAN+rVV10.", "zero_point_term_to_add_eV": {"r²SCAN+rVV10": -0.09}}, {"quantity": "reaction energy to the lowest product found", "definition": "The same equation's energy, to the lowest product of a separate search over sites and conformers, which a learned potential proposed and DFT relaxed. No path to that product was calculated. This case's series take this value. Its route or site, before it relaxed: CH(CH₃)₂ goes to the Ga adatom and H to the Ga rest atom. In it Ga3 is bonded to H130, N13, N17 and N15; Ga119 is bonded to H130, C121, Ga6 and Ga1; C121 is bonded to H131, C122, C126 and Ga119; H130 is bonded to Ga3 and Ga119.", "eV": {"r²SCAN+rVV10": -0.64, "HSE06-D3(BJ)": -0.68, "rev-vdW-DF2": -0.47, "RPBE": -0.06}, "agreement": "The slab's 3 methods with dispersion agree on the sign, and span 0.21 eV, or 33% of r²SCAN+rVV10's value. RPBE, without dispersion, has the same sign as r²SCAN+rVV10."}], "rate_constants": {"about": "log₁₀ of rates in s⁻¹ over one saddle at one site, by harmonic transition-state theory. Each takes its method's energies, and r²SCAN+rVV10's quantum vibrations of the atoms that the zero-point terms cover, with those under 50 cm⁻¹ raised to that. The spread is that of the methods with dispersion. It isn't the whole error, since tunnelling, other paths, anharmonic motion and the other atoms' entropy are left out. None is given where a barrier is too low for the theory, or from a molecule that the method binds by under 3kT. They haven't been checked against measurements, and aren't rates of growth or etching.", "tables": [{"of": "From the gas over the saddle. It's for a free site and an ideal gas at 1 Torr, and holds while adsorbed molecules mostly desorb again. None is given where they would mostly fill the site.", "rates": [{"celsius": 700, "log10_per_second": {"r²SCAN+rVV10": -3.4, "HSE06-D3(BJ)": -3.3, "rev-vdW-DF2": -4.0, "RPBE": -9.2}, "spread_in_decades": 0.7}, {"celsius": 900, "log10_per_second": {"r²SCAN+rVV10": -2.4, "HSE06-D3(BJ)": -2.3, "rev-vdW-DF2": -2.9, "RPBE": -7.2}, "spread_in_decades": 0.6}, {"celsius": 1100, "log10_per_second": {"r²SCAN+rVV10": -1.6, "HSE06-D3(BJ)": -1.5, "rev-vdW-DF2": -2.1, "RPBE": -5.7}, "spread_in_decades": 0.6}]}, {"of": "From the path's start over the saddle. The molecule can desorb instead, so this doesn't rank gases by how readily they react.", "rates": [{"celsius": 700, "log10_per_second": {"r²SCAN+rVV10": 5.5, "HSE06-D3(BJ)": 5.2, "rev-vdW-DF2": 5.2, "RPBE": null}, "spread_in_decades": 0.3}, {"celsius": 900, "log10_per_second": {"r²SCAN+rVV10": 6.7, "HSE06-D3(BJ)": 6.4, "rev-vdW-DF2": null, "RPBE": null}}, {"celsius": 1100, "log10_per_second": {"r²SCAN+rVV10": null, "HSE06-D3(BJ)": 7.3, "rev-vdW-DF2": null, "RPBE": null}}]}, {"of": "Backwards from the path's end over the saddle.", "rates": [{"celsius": 700, "log10_per_second": {"r²SCAN+rVV10": 6.3, "HSE06-D3(BJ)": 6.1, "rev-vdW-DF2": 6.7, "RPBE": 6.7}, "spread_in_decades": 0.6}, {"celsius": 900, "log10_per_second": {"r²SCAN+rVV10": 7.6, "HSE06-D3(BJ)": 7.4, "rev-vdW-DF2": 8.0, "RPBE": 7.9}, "spread_in_decades": 0.6}, {"celsius": 1100, "log10_per_second": {"r²SCAN+rVV10": 8.6, "HSE06-D3(BJ)": 8.4, "rev-vdW-DF2": 8.8, "RPBE": 8.8}, "spread_in_decades": 0.4}]}]}, "states": {"about": "All of these are r²SCAN+rVV10's, unless a key names another method. An atom's number is its place in the cell, and a bonded neighbour is any atom within about 1.3 times the sum of the covalent radii, which at a saddle can be a mere contact. Energies count from the surface before the step, with any arriving gas far away. An imaginary wavenumber is from DFT's curvature along a direction that the optimiser's model gave, so its size is a lower limit. A slab's gap and edges are those of the whole thin slab at its k-points, surface states and underside included, so they aren't the material's own. Those points omit Γ, so they can overstate even the slab's gap, and serve only to compare states. Where a molecule has no bound empty level, its LUMO is a state of its box. The dipole is the whole cell's, and is positive where its positive end is on top.", "in_order": [{"state": "the surface before the step", "is": "a minimum", "bonded_neighbours_Å": {"Ga3": "N17 1.89, N13 1.89, N15 1.89", "Ga119": "Ga4 2.45, Ga6 2.45, Ga1 2.45"}, "bader_charges_e": {"Ga3": 1.59, "Ga119": 0.02}, "gap_eV": {"r²SCAN+rVV10": 1.21, "HSE06-D3(BJ)": 1.7}, "band_edges_from_the_vacuum_eV": {"r²SCAN+rVV10": {"highest_filled": -4.92, "lowest_empty": -3.71}, "HSE06-D3(BJ)": {"highest_filled": -5.01, "lowest_empty": -3.32}}, "dipole_e_Å": 1.11}, {"state": "the arriving gas", "is": "a molecule of C₃H₈", "lengths_Å": {"C121–H130": 1.09}, "bonded_neighbours_Å": {"C121": "H130 1.09, H131 1.09, C126 1.52, C122 1.52", "H130": "C121 1.09"}, "bader_charges_e": {"C121": 0.09, "H130": -0.03}, "homo_lumo_gap_eV": {"r²SCAN+rVV10": 7.92, "HSE06-D3(BJ)": 8.3}}, {"state": "the path's start", "is": "a minimum", "energy_eV": -0.36, "lengths_Å": {"C121–Ga3": 3.43, "H130–Ga119": 3.12, "C121–H130": 1.11}, "bonded_neighbours_Å": {"Ga3": "N17 1.89, N13 1.89, N15 1.89", "Ga119": "Ga4 2.44, Ga1 2.45, Ga6 2.45", "C121": "H131 1.09, H130 1.11, C126 1.52, C122 1.52", "H130": "C121 1.11"}, "bader_charges_e": {"Ga3": 1.6, "Ga119": 0.03, "C121": 0.07, "H130": -0.09, "sum over the atoms from the gas": -0.07}, "gap_eV": {"r²SCAN+rVV10": 1.17, "HSE06-D3(BJ)": 1.66}, "dipole_e_Å": 1.21}, {"state": "the saddle", "is": "a saddle", "energy_eV": 1.1, "lengths_Å": {"C121–Ga3": 2.22, "H130–Ga119": 1.93, "C121–H130": 1.65}, "angles_deg": {"H130–C121–Ga3": 68, "C121–H130–Ga119": 140}, "imaginary_wavenumber_per_cm": 1047, "bonded_neighbours_Å": {"Ga3": "N13 1.96, N17 1.96, N15 1.99, C121 2.22", "Ga119": "H130 1.93, Ga6 2.44, Ga4 2.46, Ga1 2.55", "C121": "H131 1.11, C126 1.52, C122 1.53, Ga3 2.22", "H130": "Ga119 1.93"}, "bader_charges_e": {"Ga3": 1.58, "Ga119": 0.04, "C121": -0.33, "H130": -0.1, "sum over the atoms from the gas": -0.45}, "gap_eV": {"r²SCAN+rVV10": 1.13, "HSE06-D3(BJ)": 1.62}, "dipole_e_Å": 1.29}, {"state": "the path's end", "is": "a minimum", "energy_eV": -0.4, "lengths_Å": {"C121–Ga3": 2.05, "H130–Ga119": 1.81, "C121–H130": 3.44}, "bonded_neighbours_Å": {"Ga3": "N17 2.01, N15 2.01, N13 2.02, C121 2.05", "Ga119": "H130 1.81, Ga4 2.43, Ga6 2.46, Ga1 2.87", "C121": "H131 1.10, C126 1.53, C122 1.54, Ga3 2.05", "H130": "Ga1 1.69, Ga119 1.81"}, "bader_charges_e": {"Ga3": 1.5, "Ga119": 0.27, "C121": -0.31, "H130": -0.45, "sum over the atoms from the gas": -0.9}, "gap_eV": {"r²SCAN+rVV10": 1.03, "HSE06-D3(BJ)": 1.51}, "dipole_e_Å": 1.25, "other_bonds_since_the_reactants": "Ga1–H130 formed"}]}, "structures": {"about": "Positions in Å of the reacting groups and the atoms that hold them, with the vacuum along +z. The slab is periodic in its plane, so two bonded atoms may be printed a cell apart. The minima and saddles are r²SCAN+rVV10's.", "the path's start": "Ga1 3.69 0.03 16.55; Ga3 0.92 1.59 16.16; Ga4 6.40 1.59 16.54; Ga6 3.69 3.15 16.55; N13 1.85 -0.02 15.81; N15 -0.94 1.59 15.81; N17 1.85 3.20 15.81; Ga119 4.61 1.59 18.19; C121 1.10 1.64 19.58; C122 1.54 0.37 20.30; H123 1.27 -0.53 19.75; H124 2.63 0.36 20.42; H125 1.09 0.32 21.29; C126 1.58 2.89 20.29; H127 2.67 2.87 20.41; H128 1.33 3.80 19.74; H129 1.14 2.95 21.29; H130 1.52 1.63 18.56; H131 0.01 1.65 19.47", "the saddle": "Ga1 3.66 0.04 16.44; Ga3 1.00 1.57 16.55; Ga4 6.37 1.57 16.46; Ga6 3.68 3.21 16.47; N13 1.84 -0.03 15.80; N15 -0.87 1.59 15.87; N17 1.84 3.19 15.83; Ga119 4.59 1.69 18.14; C121 1.30 1.44 18.75; C122 1.71 0.22 19.56; H123 1.69 -0.71 19.00; H124 2.72 0.34 19.95; H125 1.04 0.10 20.43; C126 1.64 2.69 19.54; H127 2.69 2.67 19.85; H128 1.48 3.62 19.00; H129 1.04 2.73 20.46; H130 2.72 1.28 17.93; H131 0.19 1.39 18.66", "the path's end": "Ga1 3.68 0.03 16.34; Ga3 0.93 1.59 16.71; Ga4 6.46 1.56 16.45; Ga6 3.62 3.17 16.45; N13 1.83 0.00 15.85; N15 -0.90 1.58 15.86; N17 1.80 3.17 15.84; Ga119 4.80 1.92 18.20; C121 0.89 1.45 18.75; C122 1.73 0.34 19.39; H123 1.90 -0.54 18.76; H124 2.71 0.72 19.69; H125 1.24 -0.02 20.30; C126 1.14 2.69 19.62; H127 2.09 3.18 19.40; H128 0.36 3.44 19.52; H129 1.16 2.39 20.68; H130 4.03 0.29 17.97; H131 -0.16 1.18 18.88"}, "notes_on_the_results": {"doubts": ["In the lowest product the surface's own Ga4–Ga119 parted too. The equation doesn't show that, and its energy includes it."]}, "run_times": ["relaxations with the learned potential PET-MAD and D3(BJ) (120 atoms): 30 s on 8 vCPUs (Intel Xeon).", "search for the step's paths with the learned potential PET-MAD and D3(BJ) (131 atoms): 3,430 s on 16 vCPUs (AMD EPYC).", "r²SCAN+rVV10 relaxation in our DFT code, with the learned potential PET-MAD choosing the steps, 7 runs (120 to 131 atoms): 133 to 520 s each on 16 vCPUs (AMD EPYC, AMD EPYC 9755, Intel Xeon).", "r²SCAN+rVV10 single point in our DFT code, with a search for lower electronic states, 10 runs (120 to 131 atoms): 257 to 742 s each on 16 vCPUs (AMD EPYC, AMD EPYC 9755, Intel Xeon).", "r²SCAN+rVV10 relaxation of a molecule in our DFT code, with the learned potential PET-MAD choosing the steps (11 atoms): 33 s on 8 vCPUs (Intel Xeon).", "r²SCAN+rVV10 single point of a molecule in our DFT code, with a search for lower electronic states (11 atoms): 35 s on 8 vCPUs (Intel Xeon).", "r²SCAN+rVV10 search for saddles and their ends in our DFT code, with the learned potential PET-MAD choosing the steps (131 atoms): 7,049 s on 16 vCPUs (AMD EPYC 9755).", "search for the lowest product with the learned potential PET-MAD and D3(BJ) (131 atoms): 540 s on 16 vCPUs (AMD EPYC).", "rev-vdW-DF2 single point in our DFT code, with a search for lower electronic states, 2 runs (120 to 131 atoms): 226 to 385 s each on 16 vCPUs (AMD EPYC, AMD EPYC 9755).", "RPBE single point in our DFT code, with a search for lower electronic states, 2 runs (120 to 131 atoms): 176 to 245 s each on 16 vCPUs (AMD EPYC).", "HSE06-D3(BJ) single point in our DFT code, with a search for lower electronic states (131 atoms): 32 s on one H100.", "rev-vdW-DF2 single point of a molecule in our DFT code, with a search for lower electronic states (11 atoms): 31 s on 8 vCPUs (AMD EPYC 9755).", "RPBE single point of a molecule in our DFT code, with a search for lower electronic states (11 atoms): 17 s on 8 vCPUs (AMD EPYC 9755).", "HSE06-D3(BJ) single point of a molecule in our DFT code, with a search for lower electronic states (11 atoms): 38 s on 8 vCPUs (AMD EPYC 9755).", "HSE06-D3(BJ) single point in our DFT code, with a search for lower electronic states (120 atoms): 26 s on one H200.", "rev-vdW-DF2 single points on 3 structures in our DFT code, with a search for lower electronic states (131 atoms): 613 s on 16 vCPUs (AMD EPYC).", "RPBE single points on 3 structures in our DFT code, with a search for lower electronic states (131 atoms): 563 s on 16 vCPUs (Intel Xeon).", "HSE06-D3(BJ) single points on 3 structures in our DFT code, with a search for lower electronic states (131 atoms): 3,718 s on 16 vCPUs (Intel Xeon).", "r²SCAN+rVV10 force constants by finite differences in our DFT code, 4 runs (120 to 131 atoms): 1,445 to 4,283 s each on 16 vCPUs (AMD EPYC, Intel Xeon).", "r²SCAN+rVV10 force constants by finite differences in our DFT code (11 atoms): 508 s on 8 vCPUs (AMD EPYC 9755)."]}